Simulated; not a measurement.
{"formula": "BaSr2Ca4", "space_group": "P3m1", "property": "magnetic ground state among collinear orders", "method": {"name": "r²SCAN", "program": "dft", "known_error": "On metals with no moment on V to Ni or in an f shell in our tests, it told rightly whether a magnet has a net moment or is an antiferromagnet in 4 of 7, gave moments to 7 of 18 that have no magnetic order, and made weak magnets' moments several times too large. Its competing phases and elements may have used any of our builds. Put on one zero, their energies agreed within 0.13 meV per atom in nine of ten, but about one magnetic run in fifty ended in another state."}, "notes": ["The moments are spins alone, and a site's is that within a sphere whose radius is about 0.4 of its atom's shortest bond.", "A label such as Ca1 counts that element's sites, in the structure's order.", "The polarisation is averaged over about 0.1 eV, and is negative since it favours the spin of the negative moments."], "caution": "Some of these results are doubtful; see the notes after them.", "values": {"magnetic_order": "ferrimagnetic", "kind_of_order_is_decided_in_this_method": false, "net_moment_μB_per_formula_unit": 0.02, "magnetisation_T": 0.001, "site_moments_μB": {"Ba": -0.07, "Ca1": -0.07, "Ca3": -0.08}, "spin_polarisation_at_fermi_level_percent": -17, "list_of_orders": [{"order": "spins opposed in all of the Ba–Ba pairs at 23.63 Å (0.2 μB on Ba)", "energy_meV_per_magnetic_atom": -15.8}, {"order": "weak moments", "energy_meV_per_magnetic_atom": 0}, {"order": "no moments", "energy_meV_per_magnetic_atom": 73}]}, "structure": {"cell": {"a": 4.141, "c": 23.633}, "sites": [["Ba", "1a", 0, 0, 0], ["Sr", "1a", 0, 0, 0.2894], ["Sr", "1a", 0, 0, 0.5743], ["Ca", "1b", "1/3", "2/3", 0.1455], ["Ca", "1b", "1/3", "2/3", 0.8497], ["Ca", "1c", "2/3", "1/3", 0.4311], ["Ca", "1c", "2/3", "1/3", 0.7156]], "relaxed_in": "r²SCAN", "starting_structure": "a calculated one from the Alexandria database"}, "ground_state": {"method": "r²SCAN", "program": "dft", "energy_above_hull_meV_per_atom": 21}, "notes_on_the_results": {"notes": ["By their coarse meshes of k-points, the list's energies can be several meV off.", "The magnetic order is undecided, since the lowest states are too close to rank with confidence. The values are for one of them. The sites' moments are largely cancelled by an opposed spin that is spread over the other atoms and between them. DFT often gives a metal weak moments that the real one lacks, so this one's may not be real.", "This is the lowest state found from five collinear starts. The list's distances and energies, per magnetic atom, are from rougher runs with fewer k-points, on the structure relaxed from parallel spins. With the two compared states relaxed and with the full k-points, the best other state whose large spins aren't parallel lies 2.2 meV per magnetic atom higher. The atoms that count as magnetic here are all of the Ba and half of the Ca.", "The rougher runs and the final ones disagree by far more than their k-points explain, so they probably reached different fillings of the orbitals. So the differences from parallel spins in the list aren't couplings of the spins, and the order is in doubt."]}}